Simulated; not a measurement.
{"property": "core-level binding energies and their shifts (XPS)", "surface": "amorphous SiO₂ with 4.1 OH per nm²", "species": "AlMe2Cl (chlorodimethylaluminium), adsorbed whole. Its Al is bonded to 1 O of the surface. It accepts 1 hydrogen bond.", "structure_from": "r²SCAN+rVV10 in our DFT code relaxed it, after a search with a learned potential. It's the lowest structure found in which the adsorbate stays whole, and its reactions, which may lead lower, weren't searched for. In that functional it lies at -1.57 eV from the clean slab and the free adsorbate.", "series": ["Core levels after adsorption of the methylaluminium chlorides on amorphous SiO₂ with 4.1 OH per nm², changing the number of Cl", "Core levels after adsorption of compounds of Al on amorphous SiO₂ with 4.1 OH per nm², changing the ligands", "Core levels after adsorption of AlMe2Cl on hydroxylated amorphous oxides, changing the oxide", "Core levels after adsorption of AlMe2Cl on hydroxylated SiO₂, changing its form and face", "Core levels after adsorption of AlMe2Cl on the metals, nitrides and oxides that meet in selective deposition, changing the surface", "Core levels after adsorption of AlMe2Cl on amorphous SiO₂, changing how the surface is ended"], "slab": "The slab was cut from a glass that the learned potential PET-MAD-S 1.6 quenched from the melt, and that r²SCAN+rVV10 relaxed to zero stress. Its lower part is held, and the cut bonds there are capped with H or OH. That potential chose which silanols to condense, and annealed the top, and r²SCAN+rVV10 then chose among several forms. Here its cell has 60 O, 29 Si, 18 H, Al, 2 C and Cl in all, on 1.45 nm², which makes 0.69 of the added species per nm². This is one patch of 1.5 nm² of one glass, whose sites differ from each other and from other patches'. It has strained small rings, and hollows about 5 Å deep. The clean face is metastable, as a rearranged form of a slab of 101 atoms lies about 1.6 eV lower in r²SCAN+rVV10.", "definition": "A binding energy is the energy that takes one electron out of that atom's core shell, with the other electrons relaxed and the nuclei held, as in the main line of an X-ray photoelectron spectrum (XPS). It counts from the clean face's vacuum level, with the substrate's own lines held where they are on the clean face, as spectra are aligned in practice. A measured spectrum counts from the sample's Fermi level, and so lies several eV lower, so it's the distances between the lines here, the substrate's included, that compare with one. A shift is this line less the other, so that a positive one is a higher binding energy. Its initial-state part is the change in the depth of the shell's Kohn–Sham level without a hole, and its final-state part is the rest, which is negative where the hole is better screened. Satellites, multiplets and vibrations are left out.", "method": "Plane-wave PAW DFT in VASP 6.6.1, in r²SCAN, HSE06 and PBEsol, all on that one structure, with a cutoff of 450 eV, real-space projectors, Gaussian smearing of 0.05 eV, the Γ point, and the Coulomb kernel cut off across the vacuum. The PAW files are O, Si_GW, H, Al_GW, C and Cl_GW. Each energy is the difference of two self-consistent total energies, with and without the hole (ΔSCF). The hole is spherical and has no spin, and the rest of the core is frozen. The runs have no spin. The electron leaves the slab. Our own classical correction turns the thin slab, with a hole in every cell, into a thick solid with one hole. It treats the hole as a charge in a layered dielectric (after Komsa and Pasquarello, Phys. Rev. Lett. 110, 095505, 2013), whose permittivity is the slab's own answer to a field in r²SCAN. With a hole the bands' fillings are held, with few or no empty bands, so VASP's warnings of too few bands and of their order are expected. The energy is minimised until a step gains under 3 meV, or for at most 16 steps (twice, if those still gain over 30), in PBEsol from the ground state's orbitals, and then in each other functional from the last one's. That aims at the state which grows out of the ground state, though where the hole pulls an empty level down, electrons can drift into it. Charges are Bader's, from critic2, and count the hole's own. They're only a rough guide to a shift, since a hole makes its atom's basin swell, and the border between two atoms of one element moves easily. So a species' gain of Bader electrons overstates what the hole draws from the slab, most of all where its atom is bonded to the surface. A bond here is a distance within about 0.4 Å of the sum of two covalent radii.", "scale": "The calculation gives only differences, so each functional is made to match one measured line of each element, which no shift depends on: Al 2p3/2 at 72.7 eV from the Fermi level in aluminium (as given by Preobrajenski et al., 2021), with HSE06 made to match r²SCAN on AlCl3 gas instead; Cl 2p3/2 at 207.39 eV in HCl gas (as given by Beach, 1985); C 1s at 290.84 eV in CH4 gas (as given by Wang and Chong, 2025); O 1s at 539.9 eV in H2O gas (as given by Ozaki et al., 2016); Si 2p3/2 at 107.1 eV in SiH4 gas (our estimate from the 107.3 eV that Ozaki et al., 2016 give for Si 2p, which we take for the doublet's centre). ", "known_errors": "Our lab check was on OH, water and small molecules on oxides, half of them on TiO₂. r²SCAN missed 14 measured shifts between two lines of one element in one sample by 0.30 eV on average, or 11% of their mean size (HSE06 by 0.31 eV and PBEsol by 0.29 eV), and by 1.1 at most, and had the right sign in 14 of the 14 of 0.2 eV or more. It missed 4 distances between lines of unlike elements by 0.34 eV on average, or 0.16% (HSE06 by 0.26 eV and PBEsol by 0.53 eV), and by 0.5 at most. That met our own marks. It had no case like this one, with such a species on this sort of substrate, so these values' errors may be larger. The scale of Al is set in a metallic crystal, and carries over to other materials less well. On such scales r²SCAN's binding energies of gases were off from measurements by -0.1 to +0.1 eV for Sn, -1.2 to -0.3 eV for Ti, -1.1 to -0.3 eV for Cr, +0.3 to +0.4 eV for Fe and +0.2 to +0.9 eV for Co (at most 0.3%), and no other element was tested. A distance between such a line and another element's has that error too, and shifts between like compounds should be surer. On the molecules by which we chose the PAW files, r²SCAN's shifts differed on average from those of all-electron PySCF, whose whole core relaxes, by 0.15 eV for Al (6%; 6 molecules; 0.09 eV in the final-state part alone), 0.09 eV for Cl (3%; 7 molecules; 0.03 eV in the final-state part alone), 0.05 eV for C (1%; 10 molecules; 0.03 eV in the final-state part alone), 0.03 eV for O (2%; 8 molecules; 0.05 eV in the final-state part alone) and 0.18 eV for Si (7%; 6 molecules; 0.11 eV in the final-state part alone). In tests on a few insulators and semiconductors, a line moved by 0.03 eV on average and 0.16 at most with the holes twice as far apart, at the same coverage (21 holes, in PBEsol); by 0.03 eV on average and 0.10 at most with a thicker slab (9 holes, in PBEsol); by 0.01 eV on average and 0.08 at most with a finer k-mesh (15 holes, in PBEsol); by 0.03 eV on average and 0.13 at most with a cutoff of 600 eV and exact projectors (9 holes, in r²SCAN). Between our thin slabs of one compound, the distance of the substrate's own lines from each other varies by up to about 0.4 eV (0.7 in SrTiO₃). No shift of a surface species from a free molecule was checked against measurements, and such a one also has the error of the face's vacuum level. The lines are for this coverage, and include the field of the species in the other cells. In three PBEsol tests outside metals, a quarter of the coverage moved a line by 0.14 to 0.37 eV, or 14 to 27% of the species' change to the vacuum level. A line also depends on its structure: bonds 0.02 Å shorter moved one molecule's Hf 4f by 0.22 eV.", "substrate": {"about": "Its own lines are of a hole on one atom near the clean slab's middle, which is only 5 Å under its outermost atoms, moved by their initial-state shifts to the mean of that element's atoms there.", "binding_energy_eV": {"Si 2p3/2": {"r²SCAN": 108.86, "HSE06": 108.91, "PBEsol": 108.59}, "O 1s": {"r²SCAN": 538.2, "HSE06": 538.17, "PBEsol": 538.16}}, "standard_deviation_of_those_atoms'_levels_in_r²SCAN_eV": {"Si": 0.18, "O": 0.16}, "electronic_permittivity_in_the_slab's_middle_in_r²SCAN": 2.3, "change_of_the_vacuum_level_from_the_clean_face's_in_r²SCAN_eV": 0.47}, "lines": [{"line": "Al 2p3/2", "atom": "Al1", "which_is": "Al in AlMe2Cl, bonded to 2 C and Cl, and to O of the surface", "atoms_like_it_with_itself": 1, "bond_lengths_ang": {"C": [1.94, 1.95], "Cl": [2.23], "surface O": [1.93]}, "height_over_the_clean_face's_outermost_heavy_atom_ang": 1.7, "binding_energy_eV": {"r²SCAN": 78.85, "HSE06": 78.81, "PBEsol": 78.72}, "shifts": [{"from": "free AlMe2Cl's Al bonded to 2 C and Cl", "eV": {"r²SCAN": -1.6, "HSE06": -1.62, "PBEsol": -1.65}, "initial-state_part_in_r²SCAN_eV": -0.87, "final-state_part_in_r²SCAN_eV": -0.73}], "in_r²SCAN": {"bader_charge_without_and_with_the_hole_e": [2.33, 2.46], "species'_gain_of_bader_electrons_with_the_hole": 0.12, "correction_for_the_hole's_images_already_included_eV": 2.55}}, {"line": "Cl 2p3/2", "atom": "Cl2", "which_is": "Cl in AlMe2Cl, bonded to Al", "atoms_like_it_with_itself": 1, "bond_lengths_ang": {"Al": [2.23]}, "hydrogen_bonds": ["accepted from O, 2.20 Å from the H"], "height_over_the_clean_face's_outermost_heavy_atom_ang": 1.6, "binding_energy_eV": {"r²SCAN": 204.29, "HSE06": 204.26, "PBEsol": 204.29}, "shifts": [{"from": "free AlMe2Cl's Cl bonded to Al", "eV": {"r²SCAN": -1.06, "HSE06": -1.07, "PBEsol": -1.07}, "initial-state_part_in_r²SCAN_eV": -0.26, "final-state_part_in_r²SCAN_eV": -0.8}], "in_r²SCAN": {"bader_charge_without_and_with_the_hole_e": [-0.82, 0.0], "species'_gain_of_bader_electrons_with_the_hole": 0.09, "correction_for_the_hole's_images_already_included_eV": 2.53}}, {"line": "C 1s", "atom": "C3", "which_is": "C in AlMe2Cl, bonded to 3 H and Al", "atoms_like_it_with_itself": 2, "bond_lengths_ang": {"H": [1.09, 1.09, 1.09], "Al": [1.94]}, "height_over_the_clean_face's_outermost_heavy_atom_ang": 2.8, "binding_energy_eV": {"r²SCAN": 288.5, "HSE06": 288.54, "PBEsol": 288.59}, "shifts": [{"from": "free AlMe2Cl's C bonded to 3 H and Al", "eV": {"r²SCAN": -1.4, "HSE06": -1.4, "PBEsol": -1.4}, "initial-state_part_in_r²SCAN_eV": -0.91, "final-state_part_in_r²SCAN_eV": -0.49}], "in_r²SCAN": {"bader_charge_without_and_with_the_hole_e": [-0.74, -1.38], "species'_gain_of_bader_electrons_with_the_hole": 0.06, "range_of_the_like_atoms'_initial-state_shifts_from_this_one_eV": [0.0, 0.11], "correction_for_the_hole's_images_already_included_eV": 2.65}}, {"line": "O 1s", "atom": "O4", "which_is": "surface O bonded to H and Si, and to Al of the species", "atoms_like_it_with_itself": 1, "bond_lengths_ang": {"H": [1.02], "Si": [1.64], "species Al": [1.93]}, "hydrogen_bonds": ["donated to O, 1.50 Å from the H"], "height_over_the_clean_face's_outermost_heavy_atom_ang": -0.1, "binding_energy_eV": {"r²SCAN": 538.98, "HSE06": 538.96, "PBEsol": 538.9}, "shifts": [{"from": "the substrate's own line", "eV": {"r²SCAN": 0.77, "HSE06": 0.79, "PBEsol": 0.74}, "initial-state_part_in_r²SCAN_eV": 0.6, "final-state_part_in_r²SCAN_eV": 0.17}], "in_r²SCAN": {"bader_charge_without_and_with_the_hole_e": [-1.58, -0.93], "correction_for_the_hole's_images_already_included_eV": 2.38}}], "agreement_of_the_functionals": {"shifts_whose_sign_they_agree_on": 4, "shifts_whose_sign_they_disagree_on": 0, "their_mean_span": "0.03 eV, or 2% of the shifts' mean size"}, "clean_face's_top_atoms'_binding_energies_in_r²SCAN_eV": ["O bonded to H and Si, 0.0 Å deep: 537.80", "O bonded to H and Si, 0.4 Å deep: 538.92", "O bonded to 2 Si, 2.8 Å deep: 538.15"], "structure": {"about": "In Å, with z along the outward normal. The atoms with lines are numbered, and the rest of the species and the slab's nearest atoms follow.", "cell_ang": [[12.048, 0.0, 0.0], [-0.184, 12.041, 0.0], [0.0, 0.0, 25.0]], "atoms": ["Al1 0.00 0.00 0.00", "Cl2 2.16 0.52 -0.19", "C3 -0.92 1.35 1.06", "O4 -0.49 0.43 -1.82", "C -0.26 -1.93 0.14", "H 0.34 -2.51 -0.57", "H -1.31 -2.21 0.00", "H 0.02 -2.27 1.14", "H -2.00 1.19 1.08", "H -0.74 2.36 0.68", "H -0.58 1.35 2.10", "H -0.21 1.38 -2.05", "Si -0.44 -0.57 -3.12", "H 3.12 -1.03 -1.42", "O 0.53 2.65 -2.35", "O -0.71 0.38 -4.42", "O -1.61 -1.66 -2.99", "O 0.92 -1.45 -3.13", "H 1.42 2.51 -1.96", "H 3.95 2.62 -1.52", "O -0.53 -4.18 -3.05", "O 3.38 -1.66 -2.11", "H 0.37 -4.02 -3.37", "O 3.25 2.94 -2.09"]}, "run_times": ["the ground state of a slab in VASP, in PBEsol and then r²SCAN and then HSE06, with its answer to a field (111 atoms): 1,034 s on 16 vCPUs (AMD EPYC).", "a core hole of a slab in VASP, in PBEsol and then r²SCAN and then HSE06, 4 runs (111 atoms): 402 to 577 s each on 16 vCPUs (AMD EPYC, Intel Xeon)."]}